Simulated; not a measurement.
{"formula": "TaFeNiAl", "space_group": "F-43m", "property": "magnetic ground state among collinear orders", "method": {"name": "r²SCAN", "program": "dft", "known_error": "On metals of V to Ni other than oxides and halides in our tests, it told rightly whether a magnet has a net moment or is an antiferromagnet in 82 of 96, made strong magnets' net moments 14% too large on average, and gave moments to 13 of 22 that have no magnetic order. Its competing phases and elements may have used any of our builds. Put on one zero, their energies agreed within 0.13 meV per atom in nine of ten, but about one magnetic run in fifty ended in another state."}, "notes": ["The moments are spins alone, and a site's is that within a sphere whose radius is about 0.4 of its atom's shortest bond.", "The values with spin–orbit coupling rest on a further run, with no atom moved and the spins started along c. All the others leave it out.", "The polarisation is averaged over about 0.1 eV.", "Moments that are too large can reverse the polarisation's sign, as they do in iron.", "r²SCAN puts the magnetic metals Cr, Fe and Co too low in energy beside many of their compounds, so one that has been made can seem unstable, most of all where that element is among its competing phases.", "In our tests r²SCAN made most magnetic metals' net moments too large, a few by over half. A weak moment can be several times too large, and even a large one may not be real."], "caution": "Some of these results are doubtful; see the notes after them.", "values": {"magnetic_order": "ferromagnetic", "kind_of_order_is_decided_in_this_method": true, "net_moment_μB_per_formula_unit": 2.0, "magnetisation_T": 0.44, "site_moments_μB": {"Fe": 1.39, "Ni": 0.69}, "spin_polarisation_at_fermi_level_percent": 84, "with_spin_orbit": {"sizes_of_spin_moments_μB": {"Fe": 1.39, "Ni": 0.68}, "net_spin_moment_μB_per_formula_unit": 1.99}, "without_it_on_the_same_k_points": {"sizes_of_spin_moments_μB": {"Fe": 1.39, "Ni": 0.69}, "net_spin_moment_μB_per_formula_unit": 1.99}, "list_of_orders": [{"order": "parallel spins", "energy_meV_per_magnetic_atom": 0}, {"order": "spins opposed in 2/3 of the Fe–Fe pairs at 4.21 Å (1.7 μB on Fe and 0.1 μB on Ni)", "energy_meV_per_magnetic_atom": 14.2}, {"order": "spins opposed in half of the Fe–Ni pairs at 2.97 Å and half of the Fe–Fe pairs at 4.21 Å (1.7 μB on Fe and 0.3 μB on Ni)", "energy_meV_per_magnetic_atom": 52}]}, "structure": {"cell": {"a": 5.949}, "sites": [["Ta", "4a", 0, 0, 0], ["Fe", "4c", 0.25, 0.25, 0.25], ["Ni", "4d", 0.75, 0.75, 0.75], ["Al", "4b", 0.5, 0.5, 0.5]], "relaxed_in": "r²SCAN", "starting_structure": "a calculated one from the Open Quantum Materials Database"}, "ground_state": {"method": "r²SCAN", "program": "dft", "energy_above_hull_meV_per_atom": 28}, "notes_on_the_results": {"notes": ["By their coarse meshes of k-points, the list's energies can be several meV off.", "This is the lowest state found from 12 collinear starts. The list's distances and energies, per Fe or Ni atom, are from rougher runs with fewer k-points, on the structure relaxed from parallel spins. With the two compared states relaxed and with the full k-points, the best other state lies 13.0 meV per Fe or Ni atom higher. The list leaves out the state without moments, which lies at +203.", "The minority spin has a gap of 0.55 eV, with the Fermi level within 0.05 eV of its upper edge."]}}